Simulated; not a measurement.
{"formula": "Ca2AgBiSe4", "space_group": "P2/m", "property": "refractive index and optical absorption", "method": {"name": "r²SCAN+rVV10 by independent particles, moved to HSE06's gap, without excitons, local fields, phonons or spin–orbit coupling", "program": "dft", "known_error": "In our tests on 54 crystals with direct gaps over 1.2 eV, it missed the refractive index measured below the gap by 3% on average, while Abbe numbers were about a quarter too high, and absorption near the edge was often only half the measured."}, "notes": ["If p, d or f levels of Bi form a band edge, spin–orbit coupling mixes them, which can brighten a weak or forbidden transition, though not one that parity forbids, and can shrink the spread between polarisations.", "The onsets share the error of HSE06's gap. In our tests on 56 compounds of Tl, Pb or Bi, HSE06 without spin–orbit coupling missed the measured gap by 0.5 eV on average, and was usually too wide.", "Coordinates of k are in the reciprocal axes of the conventional cell.", "The remaining notes are on the crystal's structure and ground state.", "The ground state's two gaps alone don't show whether spin–orbit coupling has inverted the bands.", "r²SCAN+rVV10 puts Cu's and Ag's filled d levels too high, so such a compound's gap is typically 0.6 to 1.1 eV too narrow, and can close.", "With spin–orbit coupling a gap in r²SCAN+rVV10 is usually too narrow, unless the bands are inverted, so it needn't be nearer the real one than the gap without."], "caution": "Some of these results are doubtful; see the notes after them.", "values": {"refractive_index_at_long_wavelengths": 2.86, "electronic_permittivity": 8.2, "refractive_index_at_589_nm": 3.24, "refractive_index_at_589_nm_by_polarisation": {"at 37° from a": 3.13, "along b": 3.2, "at 17° from c": 3.37}, "birefringence_at_long_wavelengths": 0.119, "birefringence_at_589_nm": 0.235, "abbe_number": null, "onset_of_direct_absorption_at_1_per_μm_eV": 1.89, "onset_above_band_gap_eV": 0.34, "onset_of_direct_absorption_at_10_per_μm_eV": 2.92, "direct_absorption_at_589_nm_per_μm": 1.4, "efficiency_of_an_ideal_solar_cell_0.5_μm_thick_by_direct_absorption_percent": 21.7}, "structure": {"cell": {"a": 7.149, "b": 4.179, "c": 7.216, "beta": 109.54}, "sites": [["Ag", "1a", 0, 0, 0], ["Ca", "1e", 0.5, 0.5, 0], ["Ca", "1g", 0.5, 0, 0.5], ["Bi", "1f", 0, 0.5, 0.5], ["Se", "2m", 0.2492, 0, 0.7495], ["Se", "2n", 0.2464, 0.5, 0.2488]], "relaxed_in": "r²SCAN+rVV10", "starting_structure": "a calculated one from the Alexandria database"}, "ground_state": {"method": "r²SCAN+rVV10", "program": "dft", "energy_above_hull_meV_per_atom": 81, "magnetic_order": "none"}, "notes_on_the_results": {"notes": ["Every transition is moved up by 0.45 eV, which makes the least direct gap 1.57 eV, as in HSE06. That is also its band gap, to within 0.02 eV.", "The transition across r²SCAN+rVV10's least direct gap, at the zone-boundary point k = (0.5, 0, 0), is weak: its Kane energy 2|p|²/m is 0.39 eV, as a mean over polarisations. The first transition at that point whose mean Kane energy is 1 eV or more lies 1.54 eV higher.", "Direct absorption that is under 1 per μm, but can still matter in a thick piece, begins at the least direct gap of 1.57 eV.", "Some polarisation reaches 1 per μm at 1.66 eV, and at 2.28 eV all of them do, a spread of 0.61 eV. The first polarisation lies along b and the last perpendicular to the bc plane, 90° apart. In between, the strongest absorption falls back to 1.4 per μm, at 1.89 eV.", "Up to 9 eV, the mean ε₂, smoothed by 0.1 eV, has a peak of 14 at 4.1 eV.", "Light of 589 nm lies above the direct gap, so the index there is the real part of a complex one, which we haven't tested and which can change fast with the wavelength. The mean index rises by 0.2367 from 656 to 486 nm, for an Abbe number of 9.5, which doesn't count, since the crystal absorbs at or near those wavelengths.", "Sunlight (AM1.5G) offers 27.1 mA/cm² above the band gap of 1.55 eV, of which a film 500 nm thick on a mirror, with no reflection at its front, absorbs 18.9. With only the radiative loss of a perfect absorber with that gap, a film's efficiency would be 21.7%.", "Spin–orbit coupling, which is left out, narrows the least direct gap by 0.56 eV, and may move the onsets by as much. The absorption at 589 nm could then be much stronger. A solar cell's efficiency could be far from this one."]}, "run_times": {"this_property": ["HSE06 single point with band energies (8 atoms, 80 k-points, bands at 6 k-points): 28 s on 16 vCPUs (AMD EPYC).", "r²SCAN+rVV10 single point with independent-particle optics (8 atoms, 80 k-points, 107 bands, k·p interpolation between the k-points): 61 s on 4 vCPUs (Intel Xeon).", "r²SCAN+rVV10 single point with independent-particle optics (8 atoms, 80 k-points, 1 k-point for the optics, 23 empty bands): 29 s on 4 vCPUs (Intel Xeon).", "Together these used 13 vCPU-minutes."]}}